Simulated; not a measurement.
{"formula": "KCu3Cl6", "space_group": "C2/m", "property": "relaxed structure and formation energy", "method": {"name": "r²SCAN", "program": "dft", "known_error": "On oxides and halides in our tests, it missed measured formation enthalpies by 0.07 eV per atom and volumes by 1% on average. Its competing phases and elements may have used any of our builds. Put on one zero, their energies agreed within 0.13 meV per atom in nine of ten, but about one magnetic run in fifty ended in another state."}, "notes": ["The hull is built from a list of measured and predicted phases of these elements, in the same method. Most of those were relaxed by a learned potential and then loosely by DFT, which in a few left the potential's cell as it was.", "In our tests the cohesive energies of 22 transition metals missed by 0.4 eV per atom on average, and a compound carries its elements' errors in proportion.", "A label such as Cu1 counts that element's sites, in the structure's order.", "The formation energy is relative to bcc K, fcc Cu and Cl₂ molecules.", "Our list of phases has no other structure of this formula, so none was compared.", "r²SCAN binds monovalent Cu in halides too weakly against divalent Cu and the metal, by 0.3 to 0.5 eV for each Cu atom in our tests against measurement. So it makes the real CuCl, CuBr and CuI unstable, and halides with less Cu too stable.", "Without a U, r²SCAN can turn an insulating oxide or halide with moments into a metal.", "r²SCAN can give a metal moments that are too large, or that the real one lacks, and can choose the wrong order."], "caution": "Some of these results are doubtful; see the notes after them.", "values": {"formation_energy_eV_per_atom": -1.002, "energy_above_hull_meV_per_atom": 38, "cohesive_energy_eV_per_atom": 3.03, "band_gap_eV": 0.0, "states_at_fermi_level_per_eV_per_atom": 0.29, "unenhanced_sommerfeld_coefficient_mJ_per_K2_per_mol_of_atoms": 0.69, "density_g_per_cm3": 3.29, "volume_Å3_per_atom": 22.3, "magnetic_order": "antiferromagnetic", "kind_of_order_is_decided_in_this_method": true, "net_moment_μB_per_formula_unit": 0.0, "dimensions_of_bonding": 3, "is_polar": false, "nearest_neighbours_Å": {"Cu–Cl": 2.29, "K–Cl": 3.17}, "neighbours": {"K": "10 Cl (4 at 3.17, 4 at 3.21 and 2 at 3.70 Å)", "Cu1": "4 Cl at 2.29 Å [CuCl₄ square, angles 86 to 94°]", "Cu2": "6 Cl (2 at 2.32, 2 at 2.33 and 2 at 3.11 Å) [CuCl₄ square]", "Cl1": "4 Cu (2 at 2.33 and 2 at 3.11 Å, the nearest two 102° apart) and 1 K at 3.70 Å", "Cl2": "2 Cu at 2.29 and 2.32 Å (136° apart) and 2 K at 3.17 and 3.21 Å"}, "shortest_distances_of_other_pairs_Å": {"Cu–Cu": 3.63, "K–K": 3.97}, "lowest_mixture_of_other_formulas": [{"formula": "KCuCl3", "space_group": "P2_1/c", "share_of_atoms": 0.5, "formation_energy_eV_per_atom": -1.368, "structure_is_from": "the Materials Project"}, {"formula": "Cu3Cl4", "space_group": "I-42m", "share_of_atoms": 0.35, "formation_energy_eV_per_atom": -0.693, "structure_is_from": "OQMD"}, {"formula": "CuCl2", "space_group": "C2/m", "share_of_atoms": 0.15, "formation_energy_eV_per_atom": -0.755, "structure_is_from": "the Materials Project"}], "energy_above_that_mixture_meV_per_atom": 38}, "structure": {"cell": {"a": 15.497, "b": 7.251, "c": 3.97, "beta": 91.44}, "sites": [["K", "2a", 0, 0, 0], ["Cu", "2d", 0, 0.5, 0.5], ["Cu", "4f", 0.25, 0.25, 0.5], ["Cl", "4i", 0.2375, 0, 0.1336], ["Cl", "8j", 0.1008, 0.2685, 0.5008]], "relaxed_in": "r²SCAN", "before_relaxation": {"source": "a calculated one from the Alexandria database", "space_group": "C2/m", "cell": {"a": 15.668, "b": 7.346, "c": 4.261, "beta": 93.17}, "sites": [["K", "2a", 0, 0, 0], ["Cu", "2d", 0, 0.5, 0.5], ["Cu", "4f", 0.25, 0.25, 0.5], ["Cl", "4i", 0.2322, 0, 0.1838], ["Cl", "8j", 0.0989, 0.2713, 0.5053]]}}, "notes_on_the_results": {"notes": ["DFT reaches this structure both by itself and after a learned potential has taken the relaxation's first steps. No distortion of lower symmetry was looked for, except any that an order of spins or orbitals brings, so the crystal may be unstable against one.", "The states at the Fermi level are averaged over about 0.1 eV. Its bands overlap so little that this average may be what gives it most of them, so they and the Sommerfeld coefficient are only rough.", "Through its 4 Cl, Cu1 shares corners with 4 Cu (Cu–Cl–Cu 136°). Through its 6 Cl, Cu2 shares edges with 4 Cu, and corners with 6 Cu (Cu–Cl–Cu 136 to 162°). That count leaves out K.", "The relaxed crystal is itself among the listed phases, one from Alexandria.", "In its magnetic order, a distortion shifts atoms by up to 0.03 Å, which is averaged out in the structure that is given. Before that averaging, Cu2 has 6 Cl (4 at 2.31 to 2.34 and 2 at 3.06 to 3.16 Å).", "It has no gap, as the valence and conduction bands overlap, by at least 0.05 eV."]}, "run_times": {"relaxation_and_ground_state": ["The learned potential PET-MAD, first guess at the structure, which DFT may not use (10 atoms): 11 s on 4 vCPUs (Intel Xeon).", "r²SCAN single point, 2 runs (10 atoms, spin-polarised): 9 s (36 k-points) and 15 s (48 k-points) on 4 vCPUs.", "r²SCAN single point (10 atoms, 448 k-points, spin-polarised): 11 s on 16 vCPUs (AMD EPYC 9R45).", "r²SCAN relaxation (10 atoms, 200 k-points, spin-polarised, 5 steps): 4 s on one H100 GPU.", "r²SCAN relaxation (10 atoms, 64 k-points, spin-polarised, 5 steps): 20 s on 4 vCPUs (Intel Xeon 6975P-C).", "r²SCAN relaxation (10 atoms, 64 k-points, spin-polarised, 2 steps): 6 s on 16 vCPUs (AMD EPYC).", "r²SCAN single point (10 atoms, 135 k-points, light settings): 15 s on 4 vCPUs (Intel Xeon).", "r²SCAN single point, 17 runs (spin-polarised, light settings): from 4 s (10 atoms, 120 k-points) to 31 s (20 atoms, 60 k-points) on 16 vCPUs, summing to 3.9 min.", "r²SCAN relaxation, 5 runs (20 atoms, spin-polarised): from 28 s (100 k-points, 2 steps) to 1.9 min (224 k-points, 2 steps) on 16 vCPUs, summing to 4.4 min.", "r²SCAN single point with band energies, 2 runs (20 atoms, 224 k-points, spin-polarised): 1.9 min (bands at 45 k-points) and 3.8 min (bands at 184 k-points) on 16 vCPUs (Intel Xeon).", "Together these used 3.9 vCPU-hours and 4 s of an H100."]}}